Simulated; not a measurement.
{"formula": "Ba2PtZrO6", "space_group": "Fm-3m", "property": "point defect", "of": {"defect": "La on Ba's site"}, "method": {"name": "r²SCAN supercell at one k-point, searched from several starting structures in PBEsol, relaxed in VASP, given its energies by single points in our DFT code, corrected for its size, and set against HSE06's band edges", "program": "VASP 6.6.1 for the supercells' structures, with our DFT code for their energies, our DFT code for the band edges and the permittivity, and pydefect 0.10.1 for the correction", "known_error": "Twenty donors' levels were 0.15 eV from measured ones on average, but the seven deeper than 0.1 eV were 0.4 off and the worst 1.4; formation energies were 0.5 eV off for Schottky and Frenkel pairs, nearly all in halides, and a like calculation of neutral oxygen vacancies was 0.8 eV off. All those tests but the oxygen vacancies' had VASP's energies for the supercells, and not our DFT code's. The cells weren't relaxed again in our DFT code, which would usually change the energies only slightly. A capture's relaxation and emission peak are more sensitive to that."}, "notes": ["Charges from +1 to −1 were calculated, in a supercell of 60 atoms whose images lie 10.1 Å apart. There, at one mean-value k-point, away from Γ, VASP relaxed ten defect structures with PBEsol, and then, with r²SCAN, the best at each charge that the defect held. A relaxation stops, often at its first step in the second functional, once it is predicted to gain under 4 meV more in the first or 8 meV in the second, and that gain is counted. One that runs out of steps may have up to 50 meV left. The size correction (after Kumagai and Oba) uses a static permittivity of 19.7.", "Only the nearest neighbours are listed, so longer bonds may be left out. In such a compound of Pt, HSE06's gap may be too wide as well as too narrow, and the levels' depths err with it. The edges' error also passes into the formation energies of charged states, and of those with a shallow or localised carrier.", "The remaining notes are on the crystal's structure and ground state.", "In our tests on compounds of Rh, Ir, Pd, Pt or Au with oxygen or a halogen, the gap in r²SCAN was typically 30 to 50% narrower than HSE06's, which may itself be too wide.", "With spin–orbit coupling a gap in r²SCAN is usually too narrow, so it needn't be nearer the real one than the gap without."], "caution": "Some of these results are doubtful; see the notes after them.", "structure": {"cell": {"a": 8.211}, "sites": [["Ba", "8c", 0.25, 0.25, 0.25], ["Pt", "4a", 0, 0, 0], ["Zr", "4b", 0.5, 0.5, 0.5], ["O", "24e", 0.2464, 0, 0]], "relaxed_in": "r²SCAN", "starting_structure": "a calculated one from the Alexandria database"}, "values": {"host_band_gap_eV": 3.31, "stable_charges": [1, 0], "further_charges_may_be_stable": true, "transition_levels": [{"charges": "+1/0", "above_valence_band_eV": 2.71, "below_conduction_band_eV": 0.6, "kind": "electron localised at the defect"}], "formation_energy_with_fermi_level_at_valence_band_top_eV": {"+1": -1.04, "0": 1.67}, "formation_energy_with_fermi_level_in_mid_gap_eV": 0.62, "growth_for_these_energies": {"favours_the_defect": "most", "chemical_potentials_from_elements_at_0_K_eV": {"La": -7.58, "Ba": -5.21}, "in_equilibrium_with": ["O₂ gas at 1000 K and 1 bar", "solid BaZrO₃ from the Materials Project", "solid La₂Pt₂O₅ (structure by analogy)"]}, "unpaired_electrons": {"+1": 0, "0": 1}, "capture_of_a_carrier": {"charge_before": 0, "captures": "hole", "zero_phonon_line_eV": 2.71, "relaxation_energy_eV": 0.96, "mean_phonon_energy_meV": 77, "huang_rhys_factor": 12.5, "classical_barrier_to_nonradiative_capture_eV": 0.79, "emission_peak_if_radiative_eV": 1.74, "emission_width_at_300_K_eV": 0.67}}, "ground_state": {"method": "r²SCAN", "program": "our DFT code", "energy_above_hull_meV_per_atom": 0, "magnetic_order": "none"}, "notes_on_the_results": {"notes": ["Aligned by the mean electrostatic potential, HSE06's valence-band top lies 0.90 eV below r²SCAN's, and its conduction-band bottom 0.47 eV above r²SCAN's, whose gap is 1.95 eV with the supercell's settings. These values leave out spin–orbit coupling, which narrows the ground state's gap by 0.12 eV. Unless it is said below, a deep level stays put while those edges move, so its depth changes by that edge's shift.", "The formation energies and levels are from single points in our DFT code with r²SCAN, at the same k-point, on the structures that VASP relaxed: the perfect cell's and the defect's at a charge of +1, and also as the trapped electron distorts it. The elements' energies are our DFT code's too, as the chemical potentials are. The structures, the spins, the orbitals that decide which states count and the relaxation that follows a capture are VASP's. So are r²SCAN's own gap and band edges above, and the energy by which the perfect crystal traps a carrier, which therefore compares only roughly with the energies here.", "At the level (+1/0) the electron is localised on a single Pt (one with 6 O neighbours). Its energy is taken from the orbital that it fills, in the distorted cell with that orbital empty, since r²SCAN would spread it out, and moves with the conduction-band bottom from r²SCAN to HSE06. It isn't known whether the defect can turn negative, since no starting structure put a second electron into the first one's distortion.", "At a charge of +1, it has 12 O at 2.77 to 2.81 Å, where Ba had 12 O at 2.90 Å. At a charge of 0 the defect has the localised electron. 52% of its orbital is on one Pt, with 25% in all on two O nearby. The Pt's 6 bonds to O, of 2.02 Å, lengthen by between 0.02 and 0.16 Å.", "At a charge of 0 the defect can capture a hole from the valence-band top, which frees 2.71 eV. The atoms then move, by 2.2 amu^½ Å in mass-weighted distance, and give 0.96 eV to phonons, so the emission peaks at 1.74 eV. Of that relaxation, 0.25 eV is the correction for the cell's size, mostly for the ions' polarisation beyond it. The motion and its forces are only those within the cell. By the forces that set off that motion, the phonons' mean energy is 77 meV, and so the Huang–Rhys factor is 13. That makes the band 0.64 eV wide at half its height in the cold, and 0.67 eV at 300 K. The two states' parabolas cross 0.79 eV up, which is the classical barrier to capture without light. Any error in HSE06's gap passes into these energies. Stiff modes rule the phonons' mean energy, so the Huang–Rhys factor is a lower bound. The hole is taken from its band's edge, though by this method it first traps itself in this crystal, by perhaps 0.27 eV, which would lower the zero-phonon line by as much. In our tests in GaN, this method's emission peaks were 0.15 to 0.9 eV too low.", "Where La has a partly filled d or f shell, its levels are less sure, since r²SCAN misplaces such a shell. At a charge of −1 the extra electrons spread widely from each of the search's usual starting structures that settled in PBEsol, whose conduction band lies too low. So four distorted starting structures were relaxed again at a k-point where that band lies 0.26 eV higher. None gave a settled structure with those electrons localised in the gap. A DX centre isn't ruled out.", "By this method an electron also traps itself in the perfect crystal, by 0.40 eV, so no more than the rest of its depth binds it to the defect.", "O₂ is taken as no richer than at 1000 K and 1 bar, and all else is at 0 K. With the Fermi level less than 1.04 eV above the valence-band top its energy is below zero, so it would form until it had pushed the Fermi level back."]}, "run_times": {"this_property": ["Our DFT code, HSE06 single point (10 atoms, 4×4×4 k-mesh): 10 s on 16 vCPUs (AMD EPYC).", "Our DFT code, r²SCAN single point with band energies (10 atoms, 5×5×5 k-mesh, bands at 4 k-points): 10 s on 4 vCPUs (Intel Xeon).", "Our DFT code, r²SCAN DFPT Γ-point phonons, permittivity and Born charges with their ground state (10 atoms, 5×5×5 k-mesh, further k-points of its own for the field's response): 25 s on 16 vCPUs (AMD EPYC).", "pydefect, finite-size charge corrections, 17 runs: 1 to 3 s each on 4 vCPUs (AMD EPYC), summing to 39 s.", "Our DFT code, r²SCAN single point, 3 runs (60 atoms, 1 k-point): from 42 s (charged cell) to 2.5 min on 4 vCPUs (Intel Xeon), summing to 4.0 min.", "Our DFT code, r²SCAN single point with band energies (10 atoms, 5×5×5 k-mesh, bands at 16 k-points): 15 s on 4 vCPUs (Intel Xeon).", "Its runs, timed or not, include those on the perfect crystal, and any on an element, but not those behind its hull of competing phases."]}}